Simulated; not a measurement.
{"property": "migration barrier of a dopant or an impurity", "host": "Ti", "host_structure": "hcp", "guest": "Co", "defect": "Co on a site of Ti, paired with a vacancy of Ti", "definition": "The highest point of the lowest path that was found on which the guest can travel without end in at least one direction, counted from the defect's lowest form (a form is a relaxed local minimum). As for diffusion in equilibrium, the path needn't pass through that form, though a guest that starts there has to get out of it first. Only paths on which the vacancy stays within 4.2 Å of the guest's site count, so the path has any way that the vacancy needs round the guest as well as their exchange. It leaves out the energy to form the vacancy.", "method": "Plane-wave PAW DFT in our DFT code, on the host's r²SCAN lattice, with the supercell fixed and all atoms free. Forms were relaxed from many starts and joined by climbing-image elastic bands, in r²SCAN at 420 eV, in 96 sites with 2×2×2 k-points. In all it took 11 relaxations and 12 bands in r²SCAN. r²SCAN's barrier is from single points on the deciding structures, at 520 eV with 4×4×3 k-points. The moments were free, from one start in which none was reversed. There is no zero-point, thermal, spin–orbit or added dispersion term.", "known_errors": "r²SCAN missed 10 measured activation energies of solutes in Cu and Al by 0.23 eV on average (at worst 0.56 too low). No other host was checked. The search can miss a lower form or path. A second one, with other random starts and twice the effort, moved 3 of 97 barriers by over 0.1 eV. VASP, on the same structures, came within 0.02 eV of 18 r²SCAN barriers of closed-shell defects in hosts with a gap, on average, and 0.11 at worst.", "doubts": ["Some of these results are doubtful; see the notes after them."], "migration_barrier_eV": {"r2SCAN": 0.9}, "r2SCAN_barrier_is_for_travel": "in all three dimensions, to within about 0.05 eV", "highest_hop_in_which_the_guest_moves": {"top_over_the_lowest_form_eV": {"r2SCAN": 0.9}, "top_over_its_own_lower_end_in_r2SCAN_as_relaxed_eV": 0.72}, "diffusion_by_thermal_vacancies": {"about": "The activation energy is the formation energy, less the binding (positive if they attract), plus the migration barrier, all in r²SCAN.", "r2SCAN_vacancy_formation_eV": 2.34, "r2SCAN_binding_of_the_lowest_pair_eV": 0.26, "r2SCAN_activation_energy_eV": 2.98}, "directions": {"about": "These are r²SCAN's as relaxed, and those by extent count from form A. Directions and planes are in the conventional cell, and stand for their equivalents, which together may span more dimensions than one path does. All but the lowest had a lighter search, and so are upper bounds.", "r2SCAN_barriers_by_extent_of_travel_eV": {"within the (0 0 1) plane": 0.9, "in all three dimensions": 0.92}}, "path": {"about": "Structures and energies here are r²SCAN's as relaxed, before the final single points, and energies count from form A. A letter stands for all of a form's copies by symmetry, and a hop may be taken either way. Up to five of the lowest forms are listed, with those on the path. Other atoms than those named may lie well off their sites.", "forms": {"A": {"r2SCAN_energy_eV": 0.0, "is": "Co 0.4 Å from a site of Ti, with a site of Ti empty 2.9 Å from its own. Nearest to the guest are 6 Ti at 2.61 to 2.70 Å and 5 Ti at 3.01 to 3.08 Å."}, "B": {"r2SCAN_energy_eV": 0.11, "is": "Co 0.6 Å from a site of Ti, with a site of Ti empty 2.9 Å from its own. Nearest to the guest are 2 Ti at 2.43 to 2.44 Å and 7 Ti at 2.73 to 3.04 Å."}, "C": {"r2SCAN_energy_eV": 0.18, "is": "Co 0.4 Å from a site of Ti, with a site of Ti empty 4.1 Å from its own. Nearest to the guest are 6 Ti at 2.57 to 2.72 Å and 4 Ti at 2.96 to 3.10 Å."}, "D": {"r2SCAN_energy_eV": 0.18, "is": "Co on a site of Ti, with a site of Ti empty 2.9 Å from its own. Nearest to the guest are 11 Ti at 2.68 to 3.05 Å."}}, "hops": [{"hop": 1, "between": ["A", "A"], "largest_moves": "Ti by 2.6 Å and Co by 0.7 Å", "r2SCAN_energies_along_it_eV": [0.0, 0.11, 0.22, 0.24, 0.23, 0.17, 0.07, 0.0]}, {"hop": 2, "between": ["A", "B"], "largest_moves": "Ti by 2.5 Å", "r2SCAN_energies_along_it_eV": [0.0, 0.04, 0.13, 0.24, 0.21, 0.19, 0.14, 0.11]}, {"hop": 3, "between": ["D", "B"], "largest_moves": "Co by 3.5 Å", "r2SCAN_energies_along_it_eV": [0.18, 0.28, 0.42, 0.75, 0.9, 0.81, 0.48, 0.28, 0.17, 0.12]}, {"hop": 4, "between": ["D", "D"], "largest_moves": "Co by 3.0 Å", "r2SCAN_energies_along_it_eV": [0.18, 0.27, 0.46, 0.66, 0.9, 0.84, 0.53, 0.34, 0.24, 0.18], "is_the_highest": true, "its_moments_or_occupations_change_on_the_way": true}], "a_sequence_of_hops_that_repeats": [1, 2, 3, 4, 3, 2], "at_the_highest_saddle": "Nearest to the guest are 1 Ti at 2.31 Å and 2 Ti at 2.74 Å."}, "r2SCAN_as_relaxed_by_sites_in_the_supercell_eV": {"96": 0.9}, "structures": {"about": "The cells are the host's r²SCAN ones. The atoms are those within 4.5 Å of the guest, in Å from it, as r²SCAN relaxed them. The saddle needn't lie beside the lowest form.", "space_group": "P6_3/mmc (194)", "conventional_cell_ang": [[2.935, 0.0, 0.0], [-1.468, 2.542, 0.0], [0.0, 0.0, 4.639]], "supercell_ang": [[11.742, 0.0, 0.0], [-5.871, 10.168, 0.0], [0.0, 0.0, 13.918]], "lowest_form": ["Co 0.00 0.00 0.00", "Ti -1.15 2.34 0.04", "Ti -2.60 -0.17 0.04", "Ti 0.48 1.40 2.23", "Ti -0.97 -1.11 2.23", "Ti 0.35 1.46 -2.24", "Ti -1.09 -1.04 -2.24", "Ti -1.13 -2.79 -0.01", "Ti 1.85 2.38 -0.01", "Ti 1.78 -1.03 -2.25", "Ti 3.08 -0.13 0.14", "Ti 1.65 -2.60 0.13", "Ti -2.55 1.47 2.34", "Ti -2.60 1.50 -2.30", "Ti 3.30 1.50 -2.32", "Ti 0.35 -3.61 -2.32", "Ti 0.28 -3.65 2.36", "Ti 3.31 1.59 2.36"], "highest_saddle": ["Co 0.00 0.00 0.00", "Ti -2.00 -1.16 0.00", "Ti 1.18 0.68 -2.37", "Ti 1.18 0.68 2.37", "Ti 2.50 1.44 0.00", "Ti -1.76 0.64 -2.23", "Ti -1.76 0.64 2.23", "Ti -0.32 -1.85 -2.23", "Ti -0.32 -1.86 2.23", "Ti -3.25 1.56 0.00", "Ti -0.27 -3.59 0.00", "Ti -0.34 3.13 -2.24", "Ti -0.34 3.13 2.24", "Ti 2.55 -1.87 -2.24", "Ti 2.55 -1.87 2.24", "Ti 1.16 3.97 0.00", "Ti 4.02 -0.99 0.00", "Ti -1.86 4.01 0.00", "Ti 2.55 -3.62 0.00", "Ti -3.31 -1.92 -2.36", "Ti -3.31 -1.92 2.36"]}, "notes_on_the_results": {"doubts": ["The search reached its limit of time before it had tried every likely hop, so a lower path is likelier than usual."]}, "warnings_in_any_run_including_those_set_aside": {"cutoff_below_recommended": "The cutoff of 420 eV is below the recommended 500 eV.", "changed_orbitals": "An atom's p, d or f electrons moved to other orbitals or atoms between two SCF runs.", "changed_spin": "The magnetic moment of an atom or the cell changed by 0.2 Bohr magnetons between two SCF runs.", "lost_moment": "An atom or the cell lost its initial magnetic moment.", "cancelled_moments": "At image 2 and image 5: The cell lost its initial net magnetic moment because other atoms' moments oppose the ones you set.", "neb_electronic_states": "The barrier may be based on energies from two different electronic states.", "neb_end_point": "The last end point has a residual force of 0.0541 eV/Å, so the barrier from this end point is underestimated.", "saddle_point": "At the last end point: The electronic state is probably a saddle point of the energy."}, "run_times": ["a stretch of the search, which is many r²SCAN relaxations and elastic bands, in our DFT code, 5 runs (95 atoms): 6,415 to 8,060 s each on 32 vCPUs (AMD EPYC).", "r²SCAN single point, at the higher cutoff and on the finer mesh, in our DFT code, 5 runs (95 atoms): 1,020 to 1,440 s each on 16 vCPUs (AMD EPYC).", "r²SCAN single point, at the higher cutoff and on the finer mesh, in our DFT code, 5 runs (95 atoms): 687 to 933 s each on 32 vCPUs (AMD EPYC).", "r²SCAN relaxation and single point of a cell without the pair, in our DFT code, 3 runs (95 to 96 atoms): 350 to 1,319 s each on 16 vCPUs (AMD EPYC).", "r²SCAN relaxation and single point of a cell without the pair, in our DFT code (96 atoms): 953 s on 32 vCPUs (AMD EPYC)."]}